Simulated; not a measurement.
{"formula": "Ca6PdAg3", "space_group": "P2_1/m", "property": "electric field gradients and quadrupole couplings", "method": {"name": "r²SCAN", "program": "our DFT code", "known_error": "In our tests on 74 crystals, 83 quadrupole couplings of various elements lay typically 10% from the measured ones, and within 25% four times in five, though small ones can be far off."}, "notes": ["The gradients are for atoms at rest. Vzz is the tensor's principal value of largest size. A coupling is the size of eQVzz/h, for the isotope's tabulated quadrupole moment Q (Stone, IAEA, INDC(NDS)-0833, 2021). A site's number counts its element's sites in the structure's order.", "The gradient at Pd is what is left of large parts that cancel. In our repeats of gradients over 0.3 × 10²¹ V/m² that passed our other checks, our DFT code's and VASP's sizes differed by over a quarter at 3 of 36 sites of Pd and 12 of 55 of Pt."], "caution": "Some of these results are doubtful; see the notes after them.", "values": {"sites": {"Ca1": {"Vzz_1e21_V_per_m2": 0.3, "asymmetry": 0.69, "Vzz_axis": "at 70° to its shortest bond (to Ag)", "isotope": "43Ca", "quadrupole_coupling_size_MHz": 0.3, "highest_NQR_line_MHz": 0.061}, "Ca2": {"Vzz_1e21_V_per_m2": -1.08, "asymmetry": 0.12, "Vzz_axis": "towards a neighbouring Ag", "isotope": "43Ca", "quadrupole_coupling_size_MHz": 1.07, "highest_NQR_line_MHz": 0.228}, "Ca3": {"Vzz_1e21_V_per_m2": 2.01, "asymmetry": 0.59, "Vzz_axis": "at 86° to its shortest bond (to Pd)", "isotope": "43Ca", "quadrupole_coupling_size_MHz": 1.99, "highest_NQR_line_MHz": 0.41}, "Ca4": {"Vzz_1e21_V_per_m2": 1.32, "asymmetry": 0.71, "Vzz_axis": "at 65° to its shortest bond (to Pd)", "isotope": "43Ca", "quadrupole_coupling_size_MHz": 1.3, "highest_NQR_line_MHz": 0.264}, "Ca5": {"Vzz_1e21_V_per_m2": -1.61, "asymmetry": 0.11, "Vzz_axis": "along c", "isotope": "43Ca", "quadrupole_coupling_size_MHz": 1.58, "highest_NQR_line_MHz": 0.339}, "Ca6": {"Vzz_1e21_V_per_m2": 1.65, "asymmetry": 0.42, "Vzz_axis": "at 67° to its shortest bond (to Pd)", "isotope": "43Ca", "quadrupole_coupling_size_MHz": 1.63, "highest_NQR_line_MHz": 0.343}, "Pd": {"Vzz_1e21_V_per_m2": 5.6, "asymmetry": 0.38, "isotope": "105Pd", "quadrupole_coupling_size_MHz": 89.4, "highest_NQR_line_MHz": 26.1}, "Ag1": {"Vzz_1e21_V_per_m2": -5.34, "asymmetry": 0.52}, "Ag2": {"Vzz_1e21_V_per_m2": 7.35, "asymmetry": 0.62}, "Ag3": {"Vzz_1e21_V_per_m2": -3.82, "asymmetry": 0.52}}}, "structure": {"cell": {"a": 11.24, "b": 4.166, "c": 13.506, "beta": 110.79}, "sites": [["Ca", "2e", 0.0182, 0.25, 0.3833], ["Ca", "2e", 0.0772, 0.25, 0.9052], ["Ca", "2e", 0.407, 0.25, 0.5765], ["Ca", "2e", 0.6495, 0.25, 0.8876], ["Ca", "2e", 0.6594, 0.25, 0.2094], ["Ca", "2e", 0.744, 0.25, 0.6724], ["Pd", "2e", 0.4229, 0.25, 0.2872], ["Ag", "2e", 0.1508, 0.25, 0.1558], ["Ag", "2e", 0.4088, 0.25, 0.9686], ["Ag", "2e", 0.8026, 0.25, 0.464]], "relaxed_in": "r²SCAN", "starting_structure": "a calculated one from the Alexandria database"}, "ground_state": {"method": "r²SCAN", "program": "our DFT code", "energy_above_hull_meV_per_atom": 71, "magnetic_order": "none"}, "notes_on_the_results": {"notes": ["At Ca1, a coarser mesh of k-points changes the gradient by 8%.", "At Pd, Ag1, Ag2 and Ag3, a coarser mesh of k-points may change the gradient by up to a quarter, or by 0.04 × 10²¹ V/m² where it is small."]}, "run_times": {"this_property": ["Our DFT code, r²SCAN single point with electric field gradients, 2 runs (20 atoms): 42 s (160 k-points) and 67 s (320 k-points) on 16 vCPUs (Intel Xeon)."]}}